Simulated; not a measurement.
{"formula": "Ba5Gd8Zn4O21", "space_group": "I4/m", "property": "Mössbauer parameters", "of": {"nucleus": "155Gd"}, "method": {"name": "r²SCAN", "program": "dft", "known_error": "In our tests its isomer shifts missed 17 measured ones by 0.02 mm/s on average, of a range of 0.7."}, "notes": ["The parameters are for atoms at rest. Velocities are for the γ ray of 86.5 keV. The coupling is eQVzz, for the ground level's tabulated quadrupole moment Q of +1270 mb (Stone, IAEA, INDC(NDS)-0833, 2021). A site's number counts its element's sites in the structure's order.", "The isomer shift is against a source in SmPd₃, from the density at the nucleus by a straight line that is fitted to the measured shifts of 17 sites. Thirteen of those sites are in closely related silicides, and none is in an oxide. In our tests on three metals, Vzz was 0.4 to 1.6 times the measured one.", "Spin–orbit coupling is left out, which can move the gradients at and beside Gd. In our tests it moved some heavy elements' by next to nothing, and Bi's in Bi₂Se₃ by over half.", "The gradients are those of the magnetic state, whose order, uneven filling of the orbitals or slight distortion can give a site a gradient or an asymmetry that the structure's symmetry forbids.", "The remaining notes are on the crystal's structure and ground state.", "The gap in r²SCAN is typically 20 to 30% too narrow, by our tests.", "r²SCAN can choose the wrong magnetic order, or give one to a crystal that really has none."], "caution": "The crystal's structure or ground state is in some doubt; see the notes after the results.", "values": {"sites": {"Gd1": {"isomer_shift_mm_per_s": 0.51, "quadrupole_coupling_mm_per_s": 2.52, "Vzz_1e21_V_per_m2": 5.72, "asymmetry": 0.29, "Vzz_axis": "at right angles to c (towards a neighbouring O)"}, "Gd2": {"isomer_shift_mm_per_s": 0.49, "quadrupole_coupling_mm_per_s": 3.82, "Vzz_1e21_V_per_m2": 8.67, "asymmetry": 0.69, "Vzz_axis": "at right angles to c"}}, "mean_isomer_shift_mm_per_s": 0.5}, "structure": {"cell": {"a": 13.901, "c": 5.763}, "sites": [["Ba", "2a", 0, 0, 0], ["Ba", "8h", 0.1383, 0.4663, 0], ["Gd", "8h", 0.167, 0.7525, 0], ["Gd", "8h", 0.3566, 0.5886, 0], ["Zn", "8h", 0.041, 0.2525, 0], ["O", "2b", 0, 0, 0.5], ["O", "8h", 0.0342, 0.6268, 0], ["O", "16i", 0.0465, 0.8214, 0.2474], ["O", "16i", 0.1467, 0.2599, 0.2446]], "relaxed_in": "r²SCAN", "starting_structure": "a measured one from the Crystallography Open Database"}, "ground_state": {"method": "r²SCAN", "program": "dft", "energy_above_hull_meV_per_atom": 0, "magnetic_order": "antiferromagnetic", "kind_of_order_is_decided_in_this_method": false}, "notes_on_the_results": {"notes": ["No hyperfine field is given, since in our tests at Eu and Gd its contact part was 3 to 8 times the whole measured field.", "The remaining notes are on the crystal's structure and ground state.", "The magnetic order is undecided, since the lowest states are too close to rank with confidence."]}, "run_times": {"this_property": ["r²SCAN single point with electric field gradients (38 atoms, 81 k-points, spin-polarised): 2.2 min on 16 vCPUs (AMD EPYC)."]}}